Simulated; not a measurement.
{"formula": "YTaAl", "space_group": "P4/nmm", "property": "optical response and colour of a metal", "method": {"name": "r²SCAN", "program": "dft", "known_error": "In our tests on 21 metals, its reflectance near 633 nm missed the measured one by 4 percentage points in the median, but by 19 to 28 in copper, TiN and AuAl₂, and in an earlier test by 38 in VN."}, "notes": ["The spectrum is that of independent particles, without local fields or spin–orbit coupling. The free electrons' damping isn't calculated, but taken as 0.1 eV. The transitions between bands are smeared by 0.1 eV, and their lifetimes, which would smooth peaks and dips, are left out.", "A reflectance is a flat surface's at normal incidence, and the colour is that of its mirror reflection in daylight. They and ε are means over polarisations. The film is free-standing and has that mean ε, and the sunlight is AM1.5G. The sphere is far smaller than the wavelength, and a value for a range is a mean over photon energy.", "The lowest plasmon is taken as the first energy at which ε₁ rises through zero with an ε₂ under 2, or under 5 if that zero is sharp. The strongest peak of energy loss can lie far higher. Over 8 eV ε₁ often grazes zero, so the plasmon can be many eV wide, and another zero could have counted. Its energy hasn't been tested against measurement."], "values": {"unscreened_plasma_energy_of_free_electrons_eV": 3.38, "least_unscreened_plasma_energy_over_polarisations_eV": 1.51, "polarisation_of_plasmon_and_onset": "across c", "lowest_plasmon_eV": 15.37, "interband_onset_eV": null, "reflectance_percent": {"450 nm": 44, "550 nm": 52, "633 nm": 52, "650 nm": 53}, "permittivity_at_633_nm": {"ε1": -1.3, "ε2": 17}, "interband_ε2": {"0.5 eV": 48, "0.75 eV": 38, "1 eV": 30, "1.25 eV": 29, "1.5 eV": 22, "2 eV": 16, "3 eV": 12, "5 eV": 6.5}, "plasmonic_quality_−ε1/ε2_at_633_nm": 0.08, "colour_CIELAB": {"L*": 76, "a*": -1, "b*": 7, "C*": 7}, "sunlight_absorbed_by_an_opaque_piece_percent": 45, "daylight_through_a_10_nm_film_percent": 29, "width_of_hyperbolic_range_eV": 0.0, "absorption_of_a_small_sphere_in_water_um2_per_um3": {"400 to 700 nm": 19, "700 to 1350 nm": 6.0}, "mean_interband_ε2_from_800_to_2500_nm": 33}, "structure": {"origin_choice": 2, "cell": {"a": 4.094, "c": 8.1}, "sites": [["Y", "2c", 0.25, 0.25, 0.3392], ["Ta", "2a", 0.75, 0.25, 0], ["Al", "2c", 0.25, 0.25, 0.7617]], "relaxed_in": "r²SCAN", "starting_structure": "a calculated one from the Alexandria database"}, "ground_state": {"method": "r²SCAN", "program": "dft", "energy_above_hull_meV_per_atom": 88, "magnetic_order": "none"}, "notes_on_the_results": {"notes": ["The free electrons' plasma energy is 3.38 eV (4.0 across c and 1.5 along c). The plasmon is given for light polarised across c, where the crystal conducts best. That polarisation's ε₁ first rises through zero at 1.15 eV, but with an ε₂ of 25 that is too damped to count as a plasmon. The lowest zero that is sharp, or has little loss, is the plasmon at 15.37 eV.", "Up to 8 eV, the mean ε₂ of the transitions between bands has local peaks of 48 at 0.5 eV and 9.3 at 6.2 eV. For light polarised across c, the ε₂ of the transitions between bands is already over 1 at 0.3 eV, the lowest energy that is looked at, so no onset is given. A clear window, in which it stays under 1 just above the plasmon, is looked for only where the plasmon lies under 5 eV.", "At 633 nm, depending on the polarisation, it reflects 53% across c and 51% along c, a contrast of 2 points.", "The absorption of a small sphere of it in water has no strong, clear peak between 0.5 and 5 eV, but rises to 58 μm² per μm³ by 5 eV. The sphere's plasmon needs ε₁ near −3.5 and a small ε₂.", "From 0.3 eV, the lowest energy that is looked at, to 1.15 eV, ε₁ is negative for one polarisation and positive for another, and that is the widest of several such stretches. But to count as hyperbolic it has to be larger in size than ε₂ in both, and no such range is 0.05 eV wide. Within that stretch it comes nearest at 0.39 eV, where ε is −44 + 62i across c and 33 + 51i along c."]}, "run_times": {"this_property": ["r²SCAN single point with independent-particle optics (6 atoms, 432 k-points, 87 bands, k·p interpolation between the k-points): 48 s on 4 vCPUs (AMD EPYC)."]}}